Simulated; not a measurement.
{"formula": "Rb2NaAlP2", "space_group": "Ibam", "property": "orbital make-up of the electronic states", "method": {"name": "r²SCAN+rVV10, with Löwdin's projections of the states", "program": "our DFT code", "known_error": "In our tests on 61 crystals, our DFT code and VASP agreed within 0.05 eV on a centre and 1 point on a share nine times in ten, but another choice of orbitals often changes a share by 10 to 60% of itself, and typically moves a centre by 0.1 eV, or by 0.3 for an early metal's d and 0.7 for a metal's p."}, "notes": ["Our DFT code projects the states on free atoms' orbitals, made orthogonal by Löwdin's method, and our own script averages over energy, so counts and shares are approximate.", "A shell's centre is the mean energy of the middle 80% of its filled states, over all its element's atoms, and its marks are the means around their 10% and 90% points. Its count includes its share of the bonds, so a formally empty shell has one too.", "Energies are from the valence-band top, and states are counted down to −17 eV. A shell may have gaps between its marks, so its centre is a mean and needn't be a level. Weight in a distant band can pull a mark far out, and the centre too.", "The shares of the highest filled and the lowest empty state are means over any states that are degenerate with them. Those within 0.3 eV can differ, since a flatter band nearby can outweigh that state.", "These states are calculated without spin–orbit coupling, which would split Rb 4p.", "The remaining notes are on the crystal's structure and ground state.", "The gap in r²SCAN+rVV10 is typically 20 to 30% too narrow, by our tests."], "caution": "Some of these results are doubtful; see the notes after them.", "structure": {"cell": {"a": 6.639, "b": 15.108, "c": 6.325}, "sites": [["Rb", "8j", 0.23, 0.1763, 0], ["Na", "4a", 0, 0, 0.25], ["Al", "4b", 0.5, 0, 0.25], ["P", "8j", 0.198, 0.413, 0]], "relaxed_in": "r²SCAN+rVV10", "starting_structure": "a calculated one, made by putting other elements into a structure from the Materials Project or the Crystallography Open Database and relaxing it with the learned potential PET-OMat"}, "values": {"filled_shells": {"Rb 4p": {"electrons_per_atom": 6.0, "centre_eV": -11.98, "lower_mark_eV": -12.2, "upper_mark_eV": -11.7}, "Al 3p": {"electrons_per_atom": 1.9, "centre_eV": null, "lower_mark_eV": null, "upper_mark_eV": -1.2}, "P 3p": {"electrons_per_atom": 4.5, "centre_eV": -1.44, "lower_mark_eV": -3.7, "upper_mark_eV": -0.3}}, "shares_within_0.3_eV_of_the_valence_band_top_percent": {"P 3p": 94, "the rest": 6}, "shares_within_0.3_eV_of_the_conduction_band_bottom_percent": {"Al 3p": 8, "P 3p": 5, "the rest": 87}, "shares_of_the_highest_filled_state_percent": {"P 3p": 95, "the rest": 5}, "shares_of_the_lowest_empty_state_percent": {"the rest": 100}}, "ground_state": {"method": "r²SCAN+rVV10", "program": "our DFT code", "energy_above_hull_meV_per_atom": 0, "magnetic_order": "none"}, "notes_on_the_results": {"notes": ["Part of Al 3p lies far down, among the s bands, which pull its lower mark down to −9.9 eV, and can pull its centre too, which comes out at −4.60 eV, so neither is given as a value.", "The highest energy at which Rb 4p holds most of the states is −11.73 eV, and the next band begins 1.30 eV above that.", "The rest of the states lies in shells that aren't named, such as most elements' outer s, or in no orbital, as between the atoms. At the conduction-band bottom it is so large that the named shells are a poor description. Most metals' empty p shells aren't projected on, so their neighbours' counts and shares take in part of that weight."]}, "run_times": {"this_property": ["Our DFT code, r²SCAN+rVV10 single point with density of states (12 atoms, 5×5×5 k-mesh, 10×10×10 k-mesh for the density of states): 40 s on 16 vCPUs (Intel Xeon)."]}}